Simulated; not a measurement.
{"formula": "Mg14CoAlO16", "space_group": "Pmmm", "property": "electric field gradients and quadrupole couplings", "method": {"name": "r²SCAN+U (U = 2.3 eV on Co)", "program": "dft", "known_error": "In our tests on 74 crystals, none a known magnet or with a U, 83 quadrupole couplings lay typically 10% from the measured ones, but small ones can be far off, and in four salts with nearly degenerate d orbitals Fe's Mössbauer splittings were mostly 1.6 to 3 times too large."}, "notes": ["The gradients are for atoms at rest. Vzz is the tensor's principal value of largest size. A coupling is the size of eQVzz/h, for the isotope's tabulated quadrupole moment Q (Stone, IAEA, INDC(NDS)-0833, 2021). A site's number counts its element's sites in the structure's order.", "The gradients are those of the magnetic state, whose order, uneven filling of the orbitals or slight distortion can give a site a gradient or an asymmetry that the structure's symmetry forbids. Where it makes a site's atoms differ, the largest is given. An NQR line leaves out the hyperfine field of that order, which would split it.", "The remaining notes are on the crystal's structure and ground state.", "In our tests on oxides, the gap in r²SCAN with a U missed measured ones by 0.5 eV on average, and was about as often too wide as too narrow.", "r²SCAN+U can choose the wrong magnetic order, or give one to a crystal that really has none."], "caution": "Some of these results are doubtful; see the notes after them.", "values": {"sites": {"Mg1": {"Vzz_1e21_V_per_m2": -1.74, "asymmetry": 0.72, "isotope": "25Mg", "quadrupole_coupling_size_MHz": 8.35, "highest_NQR_line_MHz": 2.31}, "Mg2": {"Vzz_1e21_V_per_m2": 2.03, "asymmetry": 0.55, "isotope": "25Mg", "quadrupole_coupling_size_MHz": 9.77, "highest_NQR_line_MHz": 2.78}, "Mg3": {"Vzz_1e21_V_per_m2": 0.37, "asymmetry": 0.15, "isotope": "25Mg", "quadrupole_coupling_size_MHz": 1.8, "highest_NQR_line_MHz": 0.538}, "Mg4": {"Vzz_1e21_V_per_m2": -0.31, "asymmetry": 0.28, "isotope": "25Mg", "quadrupole_coupling_size_MHz": 1.48, "highest_NQR_line_MHz": 0.437}, "Mg5": {"Vzz_1e21_V_per_m2": 0.136, "asymmetry": 0.68, "isotope": "25Mg", "quadrupole_coupling_size_MHz": 0.655, "highest_NQR_line_MHz": 0.183}, "Mg6": {"Vzz_1e21_V_per_m2": 0.47, "asymmetry": 0.36, "isotope": "25Mg", "quadrupole_coupling_size_MHz": 2.27, "highest_NQR_line_MHz": 0.664}, "Mg7": {"Vzz_1e21_V_per_m2": 0.44, "asymmetry": 0.27, "isotope": "25Mg", "quadrupole_coupling_size_MHz": 2.13, "highest_NQR_line_MHz": 0.631}, "Co": {"Vzz_1e21_V_per_m2": 8.15, "asymmetry": 0.56, "isotope": "59Co", "quadrupole_coupling_size_MHz": 82.7, "highest_NQR_line_MHz": 17.2}, "Al": {"Vzz_1e21_V_per_m2": -3.8, "asymmetry": 0.79, "Vzz_axis": "along c (towards a neighbouring O)", "isotope": "27Al", "quadrupole_coupling_size_MHz": 13.5, "highest_NQR_line_MHz": 3.69}, "O1": {"Vzz_1e21_V_per_m2": 0.64, "asymmetry": 0.28, "isotope": "17O", "quadrupole_coupling_size_MHz": 0.398, "highest_NQR_line_MHz": 0.118}, "O2": {"Vzz_1e21_V_per_m2": -0.74, "asymmetry": 0.25, "isotope": "17O", "quadrupole_coupling_size_MHz": 0.461, "highest_NQR_line_MHz": 0.137}, "O3": {"Vzz_1e21_V_per_m2": 3.12, "asymmetry": 0.26, "isotope": "17O", "quadrupole_coupling_size_MHz": 1.93, "highest_NQR_line_MHz": 0.572}, "O4": {"Vzz_1e21_V_per_m2": 4.15, "asymmetry": 0.2, "isotope": "17O", "quadrupole_coupling_size_MHz": 2.57, "highest_NQR_line_MHz": 0.764}, "O5": {"Vzz_1e21_V_per_m2": 0.74, "asymmetry": 0.77, "isotope": "17O", "quadrupole_coupling_size_MHz": 0.455, "highest_NQR_line_MHz": 0.125}, "O6": {"Vzz_1e21_V_per_m2": 2.59, "asymmetry": 0.45, "isotope": "17O", "quadrupole_coupling_size_MHz": 1.61, "highest_NQR_line_MHz": 0.464}, "O7": {"Vzz_1e21_V_per_m2": 0.192, "asymmetry": 0.62, "isotope": "17O", "quadrupole_coupling_size_MHz": 0.119, "highest_NQR_line_MHz": 0.033}, "O8": {"Vzz_1e21_V_per_m2": 2.77, "asymmetry": 0.27, "isotope": "17O", "quadrupole_coupling_size_MHz": 1.71, "highest_NQR_line_MHz": 0.507}, "O9": {"Vzz_1e21_V_per_m2": -0.28, "asymmetry": 0.83, "isotope": "17O", "quadrupole_coupling_size_MHz": 0.171, "highest_NQR_line_MHz": 0.046}}}, "structure": {"cell": {"a": 4.193, "b": 8.397, "c": 8.416}, "sites": [["Mg", "1a", 0, 0, 0], ["Mg", "1c", 0, 0, 0.5], ["Mg", "2o", 0.5, 0.2537, 0], ["Mg", "2p", 0.5, 0.2504, 0.5], ["Mg", "2s", 0.5, 0, 0.2479], ["Mg", "2t", 0.5, 0.5, 0.2434], ["Mg", "4u", 0, 0.2522, 0.2448], ["Co", "1e", 0, 0.5, 0], ["Al", "1g", 0, 0.5, 0.5], ["O", "1b", 0.5, 0, 0], ["O", "1d", 0.5, 0, 0.5], ["O", "1f", 0.5, 0.5, 0], ["O", "1h", 0.5, 0.5, 0.5], ["O", "2m", 0, 0.2384, 0], ["O", "2n", 0, 0.2644, 0.5], ["O", "2q", 0, 0, 0.2559], ["O", "2r", 0, 0.5, 0.2811], ["O", "4v", 0.5, 0.2512, 0.2511]], "relaxed_in": "r²SCAN+U (U = 2.3 eV on Co)", "starting_structure": "a calculated one from the Materials Project"}, "ground_state": {"method": "r²SCAN+U", "program": "dft", "energy_above_hull_meV_per_atom": 62, "magnetic_order": "antiferromagnetic"}, "notes_on_the_results": {"notes": ["By Löwdin's projections, Al's p orbital along the axis of Vzz holds 0.50 electrons, and the two across it 0.49 each on average. These counts move charge from anions to cations, so they compare only between sites with like neighbours, and to about 0.03 electron. In our tests an imbalance of under 0.2 electron followed the gradient poorly.", "Where the asymmetry is near 1, Vzz's sign and axis say little.", "The remaining notes are on the crystal's structure and ground state.", "The lowest calculated mixture of competing phases rests on the fitted energy of Co, with which that metal's compounds are usually off by 0.1 eV for each of its atoms, and seldom by over 0.3. Alloys and other metal-rich compounds of Co are left out in r²SCAN+U, and one of them might lower the mixture."]}, "run_times": {"this_property": ["r²SCAN+U single point with electric field gradients (64 atoms, 96 k-points, spin-polarised): 68 s on 16 vCPUs (AMD EPYC).", "r²SCAN+U single point (64 atoms, 96 k-points, spin-polarised): 72 s on 16 vCPUs (AMD EPYC).", "Together these used 37 vCPU-minutes."]}}